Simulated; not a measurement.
{"formula": "C7H6Cl3NO3", "space_group": "P2_12_12_1", "property": "orbital make-up of the electronic states", "method": {"name": "r²SCAN+rVV10, with Löwdin's projections of the states", "program": "our DFT code", "known_error": "In our tests on 61 crystals, our DFT code and VASP agreed within 0.05 eV on a centre and 1 point on a share nine times in ten, but another choice of orbitals often changes a share by 10 to 60% of itself, and typically moves a centre by 0.1 eV, or by 0.3 for an early metal's d and 0.7 for a metal's p."}, "notes": ["Our DFT code projects the states on free atoms' orbitals, made orthogonal by Löwdin's method, and our own script averages over energy, so counts and shares are approximate.", "A shell's centre is the mean energy of the middle 80% of its filled states, over all its element's atoms, and its marks are the means around their 10% and 90% points. Its count includes its share of the bonds, so a formally empty shell has one too.", "What a shell has below the lowest energy that is counted, as in the 2s bands of N, O and F, is left out, so its count can be short.", "Energies are from the valence-band top, and states are counted down to −12 eV. A shell may have gaps between its marks, so its centre is a mean and needn't be a level. Weight in a distant band can pull a mark far out, and the centre too.", "The shares of the highest filled and the lowest empty state are means over any states that are degenerate with them. Those within 0.3 eV can differ, since a flatter band nearby can outweigh that state.", "The remaining notes are on the crystal's structure and ground state.", "In a crystal of molecules, the gap in r²SCAN+rVV10 was typically 35 to 45% narrower than by G₀W₀ in our tests."], "caution": "Some of these results are doubtful; see the notes after them.", "structure": {"cell": {"a": 5.963, "b": 10.046, "c": 15.196}, "sites": [["C", "4a", 0.0426, 0.1103, 0.4992], ["C", "4a", 0.1307, 0.5551, 0.0634], ["C", "4a", 0.137, 0.3457, 0.1478], ["C", "4a", 0.1489, 0.3409, 0.2494], ["C", "4a", 0.182, 0.7737, 0.4214], ["C", "4a", 0.1951, 0.9236, 0.4208], ["C", "4a", 0.2122, 0.9965, 0.51], ["H", "4a", 0.0367, 0.6419, 0.9398], ["H", "4a", 0.119, 0.1986, 0.4695], ["H", "4a", 0.1609, 0.9308, 0.5633], ["H", "4a", 0.1175, 0.9698, 0.0217], ["H", "4a", 0.167, 0.0464, 0.8774], ["H", "4a", 0.1914, 0.6597, 0.6225], ["O", "4a", 0.0116, 0.2339, 0.1181], ["O", "4a", 0.1725, 0.4164, 0.5709], ["O", "4a", 0.1846, 0.3055, 0.949], ["N", "4a", 0.0231, 0.4603, 0.1145], ["Cl", "4a", 0.1249, 0.8322, 0.2051], ["Cl", "4a", 0.1926, 0.8019, 0.7803], ["Cl", "4a", 0.2127, 0.514, 0.7866]], "relaxed_in": "r²SCAN+rVV10", "starting_structure": "a measured one from the Crystallography Open Database"}, "values": {"filled_shells": {"C 2p": {"electrons_per_atom": 2.4, "centre_eV": -5.27, "lower_mark_eV": -9.1, "upper_mark_eV": -2.2}, "H 1s": {"electrons_per_atom": 0.7, "centre_eV": -4.87, "lower_mark_eV": -9.4, "upper_mark_eV": -1.7}, "O 2p": {"electrons_per_atom": 4.5, "centre_eV": -3.52, "lower_mark_eV": -7.6, "upper_mark_eV": -0.4}, "N 2p": {"electrons_per_atom": 3.4, "centre_eV": -4.5, "lower_mark_eV": -9.7, "upper_mark_eV": -0.3}, "Cl 3p": {"electrons_per_atom": 5.0, "centre_eV": -2.79, "lower_mark_eV": -6.5, "upper_mark_eV": -1.4}}, "shares_within_0.3_eV_of_the_valence_band_top_percent": {"O 2p": 60, "C 2p": 15, "N 2p": 15, "H 1s": 4, "Cl 3p": 2, "the rest": 4}, "shares_within_0.3_eV_of_the_conduction_band_bottom_percent": {"Cl 3p": 42, "C 2p": 15, "O 2p": 2, "H 1s": 1, "the rest": 40}, "shares_of_the_highest_filled_state_percent": {"O 2p": 59, "C 2p": 16, "N 2p": 16, "H 1s": 5, "Cl 3p": 2, "the rest": 3}, "shares_of_the_lowest_empty_state_percent": {"Cl 3p": 42, "C 2p": 15, "O 2p": 2, "H 1s": 1, "the rest": 40}}, "ground_state": {"method": "r²SCAN+rVV10", "program": "our DFT code", "energy_above_hull_meV_per_atom": 260, "magnetic_order": "none"}, "notes_on_the_results": {"notes": ["The rest of the states lies in shells that aren't named, such as most elements' outer s, or in no orbital, as between the atoms. At the conduction-band bottom it is so large that the named shells are a poor description.", "The remaining notes are on the crystal's structure and ground state.", "Its volume ends 5% smaller than in the measured structure from which it began. The calculation leaves out thermal and zero-point expansion."]}, "run_times": {"this_property": ["Our DFT code, r²SCAN+rVV10 single point with density of states (80 atoms, 45 k-points, 240-point k-mesh for the density of states): 11 min on 16 vCPUs (Intel Xeon)."]}}